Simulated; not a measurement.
{"formula": "Tl2HfI2Cl4", "space_group": "C2/m", "property": "relaxed structure and formation energy", "method": {"name": "r²SCAN+rVV10", "program": "our DFT code"}, "notes": ["A learned potential took the relaxation's first steps, and DFT finished it. No distortion of lower symmetry was looked for, except any that an order of spins or orbitals brings, so the crystal may be unstable against one.", "The values with spin–orbit coupling rest on a further run, with no atom moved. All the others leave it out. In our tests on six compounds, our DFT code and VASP differed by 0.01 eV per atom on average in the coupling's effect on the formation energy.", "The hull is built from a list of measured and predicted phases of these elements, in the same method. Most of those were relaxed by a learned potential and then loosely by DFT, which in a few left the potential's cell as it was.", "In our tests the cohesive energies of 22 transition metals missed by 0.4 eV per atom on average, and a compound carries its elements' errors in proportion.", "Without spin–orbit coupling, which lowers free atoms of Tl, Pb, Bi and Po, the cohesive energy is too high.", "The formation energy is relative to hcp Tl, hcp Hf, solid I₂ and Cl₂ molecules.", "Our list of phases has no other structure of this formula, so none was compared.", "The gap of a halide in r²SCAN+rVV10 is typically 25 to 35% too narrow, by our tests.", "With spin–orbit coupling a gap in r²SCAN+rVV10 is usually too narrow, so it needn't be nearer the real one than the gap without."], "structure": {"cell": {"a": 13.267, "b": 7.083, "c": 7.212, "beta": 123.44}, "sites": [["Tl", "4i", 0.249, 0, 0.8022], ["Hf", "2a", 0, 0, 0], ["I", "4i", 0.2562, 0, 0.3213], ["Cl", "8j", 0.0267, 0.2418, 0.7908]], "relaxed_in": "r²SCAN+rVV10", "before_relaxation": {"source": "a calculated one from the Alexandria database", "space_group": "C2/m", "cell": {"a": 13.556, "b": 7.306, "c": 7.432, "beta": 120.84}, "sites": [["Tl", "4i", 0.2561, 0, 0.8104], ["Hf", "2a", 0, 0, 0], ["I", "4i", 0.2435, 0, 0.3129], ["Cl", "8j", 0.0353, 0.2357, 0.8066]]}}, "values": {"formation_energy_eV_per_atom": -1.526, "energy_above_hull_meV_per_atom": 9, "cohesive_energy_eV_per_atom": 3.7, "band_gap_eV": 3.13, "gap_is_direct": false, "least_direct_gap_eV": 3.31, "density_g_per_cm3": 5.77, "volume_Å3_per_atom": 31.42, "magnetic_order": "none", "formation_energy_with_spin_orbit_eV_per_atom": -1.481, "band_gap_with_spin_orbit_eV": 2.93, "least_direct_gap_with_spin_orbit_eV": 3.09, "dimensions_of_bonding": 3, "is_polar": false, "nearest_neighbours_Å": {"Hf–Cl": 2.43, "Hf–I": 2.87, "Tl–Cl": 3.34}, "neighbours": {"Tl": "4 Cl (2 at 3.34 and 2 at 3.37 Å) and 4 I (1 at 3.52, 2 at 3.64 and 1 at 3.69 Å)", "Hf": "4 Cl at 2.43 Å and 2 I at 2.87 Å [HfCl₄I₂ octahedron]", "I": "1 Hf at 2.87 Å and 4 Tl (1 at 3.52, 2 at 3.64 and 1 at 3.69 Å)", "Cl": "1 Hf at 2.43 Å and 2 Tl at 3.34 and 3.37 Å"}, "lowest_mixture_of_other_formulas": [{"formula": "Tl2HfCl6", "space_group": "P2_1/c", "share_of_atoms": 0.667, "formation_energy_eV_per_atom": -1.836, "structure_is_from": "Alexandria"}, {"formula": "Tl2HfI6", "space_group": "P2_1/c", "share_of_atoms": 0.333, "formation_energy_eV_per_atom": -0.931, "structure_is_from": "Alexandria"}], "energy_above_that_mixture_meV_per_atom": 9}, "notes_on_the_results": {"notes": ["Through its 4 I and 4 Cl, Tl shares faces with 2 Tl and 1 Hf, edges with 2 Tl and 2 Hf, and corners with 4 Tl and 1 Hf. Through its 2 I and 4 Cl, Hf shares faces with 2 Tl, edges with 4 Tl, and corners with 2 Tl.", "No moments survive from a start with parallel spins.", "The band gap is indirect, from the zone-boundary point k = (1, 0, −0.5) to Γ. The least direct gap lies at the zone-boundary point k = (1, 0, −0.5). Here k is in the reciprocal axes of the conventional cell."], "on_the_method": {"known_error": "On compounds with a large volume per atom in our tests, it missed measured formation enthalpies by 0.06 eV per atom and volumes by 1.7% on average. Its competing phases and elements may have used any of our builds. Put on one zero, their energies agreed within 0.13 meV per atom in nine of ten, but about one magnetic run in fifty ended in another state."}}, "run_times": {"relaxation_and_ground_state": ["The learned potential PET-MAD, first guess at the structure, which DFT may not use (9 atoms): 12 s on 4 vCPUs (AMD EPYC).", "Our DFT code, r²SCAN+rVV10 single point, 2 runs (9 atoms): 8 s (3×3×3 k-mesh) and 18 s (36 k-points, spin-polarised) on 4 vCPUs (Intel Xeon).", "Our DFT code, r²SCAN+rVV10 relaxation, 2 runs (9 atoms): 9 s (36 k-points, 7 steps) and 20 s (144 k-points, 4 steps) on 16 vCPUs (Intel Xeon).", "Our DFT code, r²SCAN+rVV10 single point with band energies, 2 runs (9 atoms, 32 k-points): 5 s (bands at 89 k-points) and 7 s (bands at 63 k-points) on 16 vCPUs.", "Our DFT code, r²SCAN+rVV10 single point with band energies (9 atoms, 32 k-points, bands at 34 k-points): 20 s on 4 vCPUs (Intel Xeon).", "Our DFT code, r²SCAN+rVV10+SOC single point with band energies, 2 runs (9 atoms, 3×3×3 k-mesh): 6 s (with a search for the band edges over many further k-points) and 13 s (bands at 11 k-points) on 16 vCPUs.", "Together these used 20 vCPU-minutes."]}}